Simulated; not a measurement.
{"series": "Ions by the loss of CO from Ru(allyl)(CO)2X, in the gas", "what_changes": "the ligand X", "about": "These values are gathered from the members' own records, and the series may have further members that aren't given here. A pair of members is compared in the methods that have both. The methods disagree on it if two put it in opposite orders, each by more than any stated margin, and it's otherwise too close to tell if one is within that margin. Signs are counted likewise. A percentage is null where the mean size is within the margin. Agreement between methods doesn't show that they're right.", "quantities": [{"quantity": "the threshold at 0 K of dissociative ionisation, in eV", "methods_and_checks": ["A threshold is the least energy that an electron has to bring for the parts at rest, with no barrier or resonance calculated, and a negative one means that the step gives out energy. Single points in PySCF, in a triple-zeta basis with diffuse functions (quadruple zeta for CCSD(T)), on ωB97X-D3(BJ) structures, with a shared spin–orbit shift and, unless the value is vertical, zero-point energy. A member may never have been made. Each ion has the lowest form that any start reached. Other isomers weren't searched for, and may lie lower. The check that follows covers only the members that are marked as within it. On 16 measured thresholds of dissociative ionisation (of halomethanes, three hydrides and three carbonyls), ωB97M-V is off by a mean of 0.25 eV (2.1%), which passes the limit of 3% that was set beforehand, as do its trends."], "members": [{"member": "e⁻ + Ru(allyl)Cl(CO)2 → Ru(allyl)Cl(CO)⁺ + CO + 2 e⁻ (X = Cl)", "ωB97M-V": 9.28, "PBE0-D3(BJ)": 9.45, "r²SCAN-D4": 9.58, "B2GP-PLYP-D3(BJ)": 9.67}, {"member": "e⁻ + Ru(allyl)Br(CO)2 → Ru(allyl)Br(CO)⁺ + CO + 2 e⁻ (X = Br)", "ωB97M-V": 9.26, "PBE0-D3(BJ)": 9.43, "r²SCAN-D4": 9.54, "B2GP-PLYP-D3(BJ)": 9.55}, {"member": "e⁻ + Ru(allyl)I(CO)2 → Ru(allyl)I(CO)⁺ + CO + 2 e⁻ (X = I)", "ωB97M-V": 9.24, "PBE0-D3(BJ)": 9.36, "r²SCAN-D4": 9.44, "B2GP-PLYP-D3(BJ)": 9.44}], "agreement": {"margin": 0.05, "all methods": {"on_each_member's_sign": {"agree": 3, "disagree": 0}, "on_each_pair's_order": {"agree": 0, "disagree": 0, "too_close_to_tell": 3}}, "PBE0-D3(BJ) against ωB97M-V": {"on_each_member's_sign": {"agree": 3, "disagree": 0}, "on_each_pair's_order": {"agree": 0, "disagree": 0, "too_close_to_tell": 3}, "mean_difference": 0.153, "mean_absolute_difference_as_percent_of_the_mean_size": 1.7, "mean_absolute_difference_in_changes_between_members_as_percent_of_their_mean_size": null}, "r²SCAN-D4 against ωB97M-V": {"on_each_member's_sign": {"agree": 3, "disagree": 0}, "on_each_pair's_order": {"agree": 0, "disagree": 0, "too_close_to_tell": 3}, "mean_difference": 0.26, "mean_absolute_difference_as_percent_of_the_mean_size": 2.8, "mean_absolute_difference_in_changes_between_members_as_percent_of_their_mean_size": null}, "B2GP-PLYP-D3(BJ) against ωB97M-V": {"on_each_member's_sign": {"agree": 3, "disagree": 0}, "on_each_pair's_order": {"agree": 0, "disagree": 0, "too_close_to_tell": 3}, "mean_difference": 0.293, "mean_absolute_difference_as_percent_of_the_mean_size": 3.2, "mean_absolute_difference_in_changes_between_members_as_percent_of_their_mean_size": null}}}, {"quantity": "the threshold at 0 K of dissociative attachment, with the electron on what remains, in eV", "methods_and_checks": ["A threshold is the least energy that an electron has to bring for the parts at rest, with no barrier or resonance calculated, and a negative one means that the step gives out energy. Single points in PySCF, in a triple-zeta basis with diffuse functions (quadruple zeta for CCSD(T)), on ωB97X-D3(BJ) structures, with a shared spin–orbit shift and, unless the value is vertical, zero-point energy. A member may never have been made. Each ion has the lowest form that any start reached. Other isomers weren't searched for, and may lie lower. Thresholds of attachment aren't checked against measurements."], "members": [{"member": "e⁻ + Ru(allyl)Cl(CO)2 → Ru(allyl)Cl(CO)⁻ + CO (X = Cl)", "ωB97M-V": -0.63, "PBE0-D3(BJ)": -0.42, "r²SCAN-D4": -0.26, "B2GP-PLYP-D3(BJ)": -0.38}, {"member": "e⁻ + Ru(allyl)Br(CO)2 → Ru(allyl)Br(CO)⁻ + CO (X = Br)", "ωB97M-V": -0.69, "PBE0-D3(BJ)": -0.44, "r²SCAN-D4": -0.28, "B2GP-PLYP-D3(BJ)": -0.47}, {"member": "e⁻ + Ru(allyl)I(CO)2 → Ru(allyl)I(CO)⁻ + CO (X = I)", "ωB97M-V": -0.75, "PBE0-D3(BJ)": -0.48, "r²SCAN-D4": -0.32, "B2GP-PLYP-D3(BJ)": -0.48}], "agreement": {"margin": 0.05, "all methods": {"on_each_member's_sign": {"agree": 3, "disagree": 0}, "on_each_pair's_order": {"agree": 1, "disagree": 0, "too_close_to_tell": 2}}, "PBE0-D3(BJ) against ωB97M-V": {"on_each_member's_sign": {"agree": 3, "disagree": 0}, "on_each_pair's_order": {"agree": 1, "disagree": 0, "too_close_to_tell": 2}, "mean_difference": 0.243, "mean_absolute_difference_as_percent_of_the_mean_size": 35.3, "mean_absolute_difference_in_changes_between_members_as_percent_of_their_mean_size": 50.0}, "r²SCAN-D4 against ωB97M-V": {"on_each_member's_sign": {"agree": 3, "disagree": 0}, "on_each_pair's_order": {"agree": 1, "disagree": 0, "too_close_to_tell": 2}, "mean_difference": 0.403, "mean_absolute_difference_as_percent_of_the_mean_size": 58.5, "mean_absolute_difference_in_changes_between_members_as_percent_of_their_mean_size": 50.0}, "B2GP-PLYP-D3(BJ) against ωB97M-V": {"on_each_member's_sign": {"agree": 3, "disagree": 0}, "on_each_pair's_order": {"agree": 2, "disagree": 0, "too_close_to_tell": 1}, "mean_difference": 0.247, "mean_absolute_difference_as_percent_of_the_mean_size": 35.7, "mean_absolute_difference_in_changes_between_members_as_percent_of_their_mean_size": 41.7}}}]}